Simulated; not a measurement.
{"formula": "FeAuO4", "space_group": "I4_1md", "property": "electric field gradients and quadrupole couplings", "method": {"name": "r²SCAN+U (U = 2.5 eV on Fe)", "program": "dft", "known_error": "These runs use the DFT code's usual PAW data, as the ground state did."}, "notes": ["The gradients are for atoms at rest. Vzz is the tensor's principal value of largest size. A coupling is the size of eQVzz/h, for the isotope's tabulated quadrupole moment Q (Stone, IAEA, INDC(NDS)-0833, 2021). A site's number counts its element's sites in the structure's order.", "Spin–orbit coupling is left out, which can move the gradients at and beside Au. In our tests it moved some heavy elements' by next to nothing, and Bi's in Bi₂Se₃ by over half.", "The gradients are those of the magnetic state, whose order, uneven filling of the orbitals or slight distortion can give a site a gradient or an asymmetry that the structure's symmetry forbids. Where it makes a site's atoms differ, the largest is given. An NQR line leaves out the hyperfine field of that order, which would split it.", "The remaining notes are on the crystal's structure and ground state.", "In our tests on oxides, the gap in r²SCAN with a U missed measured ones by 0.5 eV on average, and was about as often too wide as too narrow.", "r²SCAN+U can choose the wrong magnetic order, or give one to a crystal that really has none."], "structure": {"cell": {"a": 6.439, "c": 6.305}, "sites": [["Fe", "4a", 0, 0, 0], ["Au", "4a", 0, 0, 0.4829], ["O", "8b", 0, 0.1903, 0.7416], ["O", "8b", 0, 0.1949, 0.2386]], "relaxed_in": "r²SCAN+U (U = 2.5 eV on Fe)", "starting_structure": "a calculated one from the Alexandria database"}, "values": {"sites": {"Fe": {"Vzz_1e21_V_per_m2": 4.89, "asymmetry": 0.3}, "Au": {"Vzz_1e21_V_per_m2": -3.15, "asymmetry": 0.66, "Vzz_axis": "at right angles to c (towards a neighbouring O)", "isotope": "197Au", "quadrupole_coupling_size_MHz": 41.6, "highest_NQR_line_MHz": 22.3}, "O1": {"Vzz_1e21_V_per_m2": -19.1, "asymmetry": 0.6, "isotope": "17O", "quadrupole_coupling_size_MHz": 11.8, "highest_NQR_line_MHz": 3.34}, "O2": {"Vzz_1e21_V_per_m2": 16.7, "asymmetry": 0.72, "isotope": "17O", "quadrupole_coupling_size_MHz": 10.4, "highest_NQR_line_MHz": 2.87}}}, "ground_state": {"method": "r²SCAN+U", "program": "dft", "energy_above_hull_meV_per_atom": 135, "magnetic_order": "antiferromagnetic"}, "notes_on_the_results": {"notes": ["By Löwdin's projections in the DFT code, Au's d orbitals hold 8.54 electrons, and dxy + dx²−y² − (dxz + dyz)/2 − dz² is +0.04, with z along the axis of Vzz. These counts move charge from anions to cations, so they compare only between sites with like neighbours, and to about 0.03 electron. A positive imbalance makes Vzz more positive, but uneven p orbitals, which aren't counted, often outweigh it.", "The gradient at Au is less sure than the known error says. Those of linear gold(I) were 11 to 38% too small, and those of square-planar gold(III) up to 1.9 mm/s off, most of all where the measured one is near zero.", "The remaining notes are on the crystal's structure and ground state.", "The crystal's relaxation began in space group Fdd2 with 12 atoms in the primitive cell, and ended within 0.03 Å of the higher symmetry of space group I4_1md."]}, "run_times": {"this_property": ["r²SCAN+U single point with electric field gradients (12 atoms, 256 k-points, spin-polarised): 2.7 min on 4 vCPUs (Intel Xeon).", "r²SCAN+U single point (12 atoms, 256 k-points, spin-polarised): 42 s on 16 vCPUs (AMD EPYC).", "Together these used 22 vCPU-minutes."]}}